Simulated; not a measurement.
{"subject": "A step of wet etching: the Si–O bond of Si(OSiH₃)F₂–OSiH₃, attacked in water by OH⁻, with 1 further water molecule", "context": "The cluster is a free molecule that stands for one site of SiO₂, with no lattice to hold it. The etchant is met in TMAH, KOH and ammonia baths. Clusters and etchants are crossed systematically, so this needn't be a workable etch, and one step's rate isn't a film's etch rate.", "cluster_smiles": "F[Si:1](F)(O[SiH3])[O:2][SiH3]", "etchant_smiles": "[OH-:3]", "numbered_atoms": "1 is the centre, 2 leaves it, and 3 or an atom like it attacks. Protons on N, O, S and halogens are free to move, so the names are of the starting forms.", "total_charge": -1, "method": {"search": "A learned potential (OrbMol-v2), with a correction for the solvent that we fitted to DFT, searched at random for the complexes, intermediates and saddles, with protons passing directly or by way of the other molecules. It kept only paths on which the named etchant breaks the named bond, though a water may bind the centre too, and which leave the cluster's other bonds whole. So an attack by another of the molecules, on another bond or on a capping group may be faster. Most of that search ran on a quicker network that we taught to copy the potential, which then refined the lowest. All structures are closed shells, so no path by way of radicals, or of the solid's own electrons and holes, was searched.", "structures_and_vibrations": "B3LYP-D4 in PySCF, in a C-PCM continuum of water with SMD's radii (but at least 2 Å for metals), then converged the lowest candidates, followed each saddle downhill to both its ends by relaxations in short steps, and gave the vibrations, by differences of its forces. Its basis is def2-SVP on H to F, and def2-TZVP on heavier atoms without the main groups' f functions, with diffuse functions on N, chalcogens and halogens. Every structure, vibration and energy here is from DFT or beyond. ", "energies": "Final energies are single points by PySCF, in the def2-TZVPD basis with density fitting, in SMD's continuum of water at 25 °C, with SMD18's radii for Br and I and at least 2 Å for each metal. Elements past Kr have def2's scalar-relativistic core potentials, and there is no other relativity, no spin–orbit coupling and no counterpoise correction. The second continuum is C-PCM, with 1.2 times the van der Waals radii (1.32 Å for H, and at least 2.4 Å for metals) and no surface tensions. The values in a vacuum are on the same structures. There most ions with two or more negative charges don't bind their last electrons, which only the basis holds in. CCSD(T) is a composite estimate of its basis limit in a vacuum, with ωB97M-V's solvation energy added: Hartree–Fock in quadruple zeta, MP2's correlation extrapolated from triple and quadruple zeta (both by PySCF), and Psi4's DLPNO-CCSD(T) less its local MP2 in triple zeta, with its normal cut-offs, but for a tight one on pairs and looser ones on triples. The bases are jun-cc-pV(n+d)Z for H, B to F and Al to Cl, cc-pwCVnZ for the d block, and aug-cc-pwCVnZ less its highest diffuse shell for the heavier p block, with core potentials from Cu on. The d block's outer cores and the heavier p block's d shells are correlated, and other cores are frozen. On 14 small reactions of ours, the local approximation was 0.014 eV (0.6% of their mean size) from canonical CCSD(T) on average, and at most 0.04 eV (3%), and bound every complex a little too weakly.", "charges_and_bond_orders": "Charges, Wiberg's bond orders (both in intrinsic atomic orbitals) and frontier levels are ωB97M-V's in SMD. Atoms are numbered by their lines in that point's own structure, and angles are in degrees.", "free_energies": "A free energy adds to each method's energy the zero-point and thermal terms of a rigid rotor and harmonic oscillator, with Grimme's free-rotor entropy for soft modes, at 1 mol/L. Each state is the lowest arrangement that was found for it, with no symmetry number or entropy of conformers, so values are for one bond. Changes of conformer and of hydrogen bonds, the moves of protons away from an intermediate's centre or within the reactants' and products' complexes, and a metal's uptake of water are all taken to be fast.", "barriers_and_rates": "The barrier is the largest rise in free energy along the path, from the separate reactants, their complex, or any intermediate that is reached before that rise's top. B3LYP-D4, with estimated thermal terms, judges which minima off the path are so reached. But where such a minimum seemed deep enough to raise the barrier, and its way in lay within about 30 kJ/mol of that top, ωB97M-V at 25 °C settles it for all methods. Every method's barrier is along the path that is lowest by ωB97M-V, which needn't be its own lowest. Rates are Eyring's, with no tunnelling or recrossing. The continuum is that of pure water at 25 °C at every temperature, which is a rough stand-in for a hot or concentrated bath, and its own entropy is counted in the energy. Bringing molecules together costs a gas's entropy here, so a barrier from the separate reactants probably grows too fast with temperature, by roughly 15 kJ/mol in 100 K, and these rates give no reliable activation energy."}, "known_errors": "These calculations missed their check against measurements, in every method. On 31 measured rates of molecules in water, ωB97M-V's barriers are 13 kJ/mol (17%) off on average, which is over a hundredfold in rate. It orders 49 of 53 clearly different pairs of molecules' rates rightly, but its differences are about as far off as the measured ones are large. Against 19 etch rates of Si, Ge and their compounds, each taken as one site's barrier, it's 27 kJ/mol (30%) off, and orders only 16 of 21 clear pairs rightly, so it doesn't predict selectivities. Its 22 activation energies are 30 kJ/mol (51%) too low on average. No molecule tested an oxidation, fluoride's attack on Si, or any bond of Si or Ge but Si–O, and nothing tested HfO₂, ZrO₂, a low-k film or any III–V compound but AlN. For Si–O bonds, ωB97M-V's barriers are 13 kJ/mol (19%) too high on average for four methylsiloxanes with H₃O⁺ and OH⁻, but 30 (30%) too low against six etch rates of silica. The continuum alone hydrates a small ion too weakly, so with few waters the separate reactants lie too high, by tens of kJ/mol where there are none, and the levels above them are too low. The barrier can still be much higher, with so little water to carry a proton or hydrate the group that leaves. Water's own path also runs in such a bath, so a barrier above water's doesn't mean that this etchant slows the step. In our own tests, three new searches in place of the one, with an earlier and less thorough way of following them up, moved 102 barriers by 4 kJ/mol (6%) on average, 13 of them by over 10, and by at most 26. Converging and vibrating the structures again in a triple-zeta basis on every atom moved 21 smaller cases' barriers by 1.2 kJ/mol (1.4%) on average, and by at most 4. The forces leave out the grid's response. Adding it, on a finer grid, moved 34 structures' free energies by 0.3 kJ/mol on average (0.4% of a typical barrier), and by at most 3.", "separate_reactants": {"about": "The zero of every level is the cluster alone at 1 mol/L, and the etchant together with its waters at 1 mol/L, each in the continuum.", "cluster": {"centre": "Si2", "centre's_charge": 2.09, "centre's_neighbours": [{"atoms": "Si2–O6", "group": "O(Si), which leaves", "length_ang": 1.59, "bond_order": 0.78, "charge": -1.02, "hydrogen_bonds_accepted": 0}, {"atoms": "Si2–F1", "group": "F", "length_ang": 1.597, "bond_order": 0.64, "charge": -0.58, "hydrogen_bonds_accepted": 0, "angle_from_the_leaving_atom": 109}, {"atoms": "Si2–F3", "group": "F", "length_ang": 1.596, "bond_order": 0.64, "charge": -0.58, "hydrogen_bonds_accepted": 0, "angle_from_the_leaving_atom": 109}, {"atoms": "Si2–O4", "group": "O(Si)", "length_ang": 1.589, "bond_order": 0.78, "charge": -1.02, "hydrogen_bonds_accepted": 0, "angle_from_the_leaving_atom": 115}], "highest_filled_eV": -11.351, "lowest_empty_eV": 0.655, "imaginary_modes_counted_as_real_per_cm": ["36i"]}, "etchant_with_its_waters": {"molecules": "OH⁻ + H₂O", "highest_filled_eV": -9.357}}, "mechanism": "associative: the centre takes a new group, and the bond breaks afterwards", "lowest_path_found": [{"point": "the reactants' complex", "molecules": "Si₃H₆O₂F₂ + OH⁻ + H₂O", "free_energy_at_25_C_kJ_per_mol": {"ωB97M-V": 20.9, "PBE0-D3(BJ)": 27.5, "r²SCAN-D4": 18.7, "LC-ωPBE-D3(BJ)": 27.9, "CCSD(T)": 27.6, "ωB97M-V in C-PCM": 13.9}, "energy_without_thermal_terms_by_ωB97M-V_kJ_per_mol": -31.4, "centre": "Si2", "centre's_charge": 2.05, "centre's_neighbours": [{"atoms": "Si2–O6", "group": "O(Si), which leaves", "length_ang": 1.599, "bond_order": 0.77, "charge": -1.02, "hydrogen_bonds_accepted": 0}, {"atoms": "Si2–F1", "group": "F", "length_ang": 1.61, "bond_order": 0.62, "charge": -0.59, "hydrogen_bonds_accepted": 0, "angle_from_the_leaving_atom": 105}, {"atoms": "Si2–F3", "group": "F", "length_ang": 1.6, "bond_order": 0.63, "charge": -0.58, "hydrogen_bonds_accepted": 0, "angle_from_the_leaving_atom": 113}, {"atoms": "Si2–O4", "group": "O(Si)", "length_ang": 1.6, "bond_order": 0.77, "charge": -1.01, "hydrogen_bonds_accepted": 0, "angle_from_the_leaving_atom": 118}]}, {"point": "saddle 1", "what": "Between the two ends of its descents, Si2–O9 forms and H17 moves from O9 to O8.", "unstable_mode_per_cm": "82i", "that_mode_mostly_changes": ["O8–H17", "Si2–O9", "O9–H17"], "free_energy_at_25_C_kJ_per_mol": {"ωB97M-V": 20.4, "PBE0-D3(BJ)": 26.6, "r²SCAN-D4": 17.3, "LC-ωPBE-D3(BJ)": 27.3, "CCSD(T)": 27.9, "ωB97M-V in C-PCM": 12.3}, "energy_without_thermal_terms_by_ωB97M-V_kJ_per_mol": -31.8, "note": "By ωB97M-V, with the thermal terms, it lies under a neighbouring minimum, and so is no barrier from that side.", "centre": "Si2", "centre's_charge": 2.05, "centre's_neighbours": [{"atoms": "Si2–O6", "group": "O(Si), which leaves", "length_ang": 1.602, "bond_order": 0.77, "charge": -1.01, "hydrogen_bonds_accepted": 0}, {"atoms": "Si2–F1", "group": "F", "length_ang": 1.601, "bond_order": 0.63, "charge": -0.58, "hydrogen_bonds_accepted": 0, "angle_from_the_leaving_atom": 113}, {"atoms": "Si2–F3", "group": "F", "length_ang": 1.612, "bond_order": 0.62, "charge": -0.59, "hydrogen_bonds_accepted": 0, "angle_from_the_leaving_atom": 104}, {"atoms": "Si2–O4", "group": "O(Si)", "length_ang": 1.601, "bond_order": 0.77, "charge": -1.02, "hydrogen_bonds_accepted": 0, "angle_from_the_leaving_atom": 119}, {"atoms": "Si2–O9", "group": "OH₂", "length_ang": 2.678, "bond_order": 0.09, "charge": -0.83, "hydrogen_bonds_accepted": 0, "angle_from_the_leaving_atom": 78}], "other_changing_bonds": [{"atoms": "O8–H17", "length_ang": 1.366, "bond_order": 0.32}, {"atoms": "O9–H17", "length_ang": 1.1, "bond_order": 0.55}]}, {"point": "intermediate 1", "what": "an adduct", "molecules": "Si₃H₇O₃F₂⁻ + H₂O", "free_energy_at_25_C_kJ_per_mol": {"ωB97M-V": -84.8, "PBE0-D3(BJ)": -74.8, "r²SCAN-D4": -82.7, "LC-ωPBE-D3(BJ)": -80.1, "CCSD(T)": -78.3, "ωB97M-V in C-PCM": -98.9}, "energy_without_thermal_terms_by_ωB97M-V_kJ_per_mol": -149.7, "centre": "Si2", "centre's_charge": 1.94, "centre's_neighbours": [{"atoms": "Si2–O6", "group": "O(Si), which leaves", "length_ang": 1.681, "bond_order": 0.64, "charge": -1.01, "hydrogen_bonds_accepted": 1}, {"atoms": "Si2–F1", "group": "F", "length_ang": 1.762, "bond_order": 0.44, "charge": -0.64, "hydrogen_bonds_accepted": 0, "angle_from_the_leaving_atom": 89}, {"atoms": "Si2–F3", "group": "F", "length_ang": 1.695, "bond_order": 0.5, "charge": -0.65, "hydrogen_bonds_accepted": 0, "angle_from_the_leaving_atom": 90}, {"atoms": "Si2–O4", "group": "O(Si)", "length_ang": 1.668, "bond_order": 0.67, "charge": -1.03, "hydrogen_bonds_accepted": 0, "angle_from_the_leaving_atom": 118}, {"atoms": "Si2–O9", "group": "OH", "length_ang": 1.672, "bond_order": 0.72, "charge": -0.92, "hydrogen_bonds_accepted": 0, "angle_from_the_leaving_atom": 121}], "imaginary_modes_counted_as_real_per_cm": ["13i"]}, {"point": "saddle 2", "what": "Between the two ends of its descents, Si2–O6 breaks and H16 moves from O8 to O6.", "unstable_mode_per_cm": "126i", "that_mode_mostly_changes": ["O6–H16", "Si2–O6"], "free_energy_at_25_C_kJ_per_mol": {"ωB97M-V": -19.8, "PBE0-D3(BJ)": -15.7, "r²SCAN-D4": -23.4, "LC-ωPBE-D3(BJ)": -12.4, "CCSD(T)": -15.0, "ωB97M-V in C-PCM": -35.5}, "energy_without_thermal_terms_by_ωB97M-V_kJ_per_mol": -83.9, "centre": "Si2", "centre's_charge": 2.03, "centre's_neighbours": [{"atoms": "Si2–O6", "group": "O(Si), which leaves", "length_ang": 2.593, "bond_order": 0.11, "charge": -1.06, "hydrogen_bonds_accepted": 2}, {"atoms": "Si2–F1", "group": "F", "length_ang": 1.606, "bond_order": 0.62, "charge": -0.58, "hydrogen_bonds_accepted": 0, "angle_from_the_leaving_atom": 83}, {"atoms": "Si2–F3", "group": "F", "length_ang": 1.614, "bond_order": 0.61, "charge": -0.59, "hydrogen_bonds_accepted": 0, "angle_from_the_leaving_atom": 173}, {"atoms": "Si2–O4", "group": "O(Si)", "length_ang": 1.608, "bond_order": 0.75, "charge": -1.02, "hydrogen_bonds_accepted": 0, "angle_from_the_leaving_atom": 80}, {"atoms": "Si2–O8", "group": "OH", "length_ang": 1.62, "bond_order": 0.79, "charge": -0.93, "hydrogen_bonds_accepted": 0, "angle_from_the_leaving_atom": 70}], "other_changing_bonds": [{"atoms": "O6–H16", "length_ang": 1.758, "bond_order": 0.09}]}, {"point": "the products' complex", "molecules": "Si₂H₅O₃F₂⁻ + SiH₄O", "free_energy_at_25_C_kJ_per_mol": {"ωB97M-V": -75.2, "PBE0-D3(BJ)": -66.5, "r²SCAN-D4": -74.7, "LC-ωPBE-D3(BJ)": -70.0, "CCSD(T)": -67.5, "ωB97M-V in C-PCM": -89.9}, "energy_without_thermal_terms_by_ωB97M-V_kJ_per_mol": -144.8, "centre": "Si2", "centre's_charge": 1.95, "centre's_neighbours": [{"atoms": "Si2–O6", "group": "OH(Si), which leaves", "length_ang": 3.815, "bond_order": 0, "charge": -0.94, "hydrogen_bonds_accepted": 0}, {"atoms": "Si2–F1", "group": "F", "length_ang": 1.735, "bond_order": 0.46, "charge": -0.64, "hydrogen_bonds_accepted": 0}, {"atoms": "Si2–F3", "group": "F", "length_ang": 1.707, "bond_order": 0.49, "charge": -0.66, "hydrogen_bonds_accepted": 0}, {"atoms": "Si2–O4", "group": "O(Si)", "length_ang": 1.67, "bond_order": 0.66, "charge": -1.03, "hydrogen_bonds_accepted": 0}, {"atoms": "Si2–O8", "group": "OH", "length_ang": 1.674, "bond_order": 0.71, "charge": -0.93, "hydrogen_bonds_accepted": 0}, {"atoms": "Si2–O9", "group": "OH", "length_ang": 1.687, "bond_order": 0.66, "charge": -0.88, "hydrogen_bonds_accepted": 1}]}], "barrier": {"at_25_C_kJ_per_mol": {"ωB97M-V": 65.0, "PBE0-D3(BJ)": 59.1, "r²SCAN-D4": 59.4, "LC-ωPBE-D3(BJ)": 67.7, "CCSD(T)": 63.3, "ωB97M-V in C-PCM": 63.5}, "range_over_the_methods_kJ_per_mol": 8.6, "that_range_as_percent_of_ωB97M-V's_barrier": 13, "by_ωB97M-V_it_runs": "from intermediate 1 to saddle 2", "its_parts_by_ωB97M-V_kJ_per_mol": {"energy_in_a_vacuum": 40.6, "the_continuum": 25.2, "zero_point_energy": -2.8, "thermal_enthalpy": -1.9, "minus_T_times_entropy": 4.0}, "the_same_rise_by_the_structures'_B3LYP-D4_kJ_per_mol": 61.3}, "rates": [{"celsius": 25, "barrier_by_ωB97M-V_kJ_per_mol": 65.0, "log10_of_the_rate_per_second_with_1_mol_per_L_of_etchant": {"ωB97M-V": 1.4, "PBE0-D3(BJ)": 2.4, "r²SCAN-D4": 2.4, "LC-ωPBE-D3(BJ)": 0.9, "CCSD(T)": 1.7, "ωB97M-V in C-PCM": 1.7}}, {"celsius": 80, "barrier_by_ωB97M-V_kJ_per_mol": 65.8, "log10_of_the_rate_per_second_with_1_mol_per_L_of_etchant": {"ωB97M-V": 3.1, "PBE0-D3(BJ)": 4.0, "r²SCAN-D4": 4.0, "LC-ωPBE-D3(BJ)": 2.7, "CCSD(T)": 3.4, "ωB97M-V in C-PCM": 3.4}}], "net_reaction": {"about": "That bond's reaction with the neutral reagent, between separate molecules in the continuum with no explicit water, each at 1 mol/L but for water, which is pure. Against eight measured equilibria, ωB97M-V's net reactions are 28 kJ/mol (109%) too favourable for the four in which HF replaces a borate's OH, and 6 (47%) off on average for the rest.", "smiles": "F[Si](F)(O[SiH3])O[SiH3] + O >> O[SiH3] + O[Si](F)(F)O[SiH3]", "free_energy_at_25_C_kJ_per_mol": {"ωB97M-V": 6.5, "PBE0-D3(BJ)": 7.6, "r²SCAN-D4": 5.5, "LC-ωPBE-D3(BJ)": 9.4, "CCSD(T)": 9.1, "ωB97M-V in C-PCM": 7.0}, "energy_without_thermal_terms_by_ωB97M-V_kJ_per_mol": 17.1}, "starts_in_the_search": 10006, "series": ["Si–OSiH₃, with F or OSiH₃ on the centre, in which what changes is the number of OSiH₃ groups on the centre", "Si(OSiH₃)–OSiH₃, with OH or F on the centre, in which what changes is the number of F groups on the centre", "Si(OSiH₃)F₂–OSiH₃ with each etchant"], "structures_ang": {"the separate cluster": ["F 0.261 2.665 0.626", "Si -0.542 1.388 0.104", "F -1.991 1.951 -0.260", "O 0.155 0.840 -1.214", "Si 0.895 -0.224 -2.245", "O -0.681 0.331 1.283", "Si -0.407 -1.057 2.145", "H 0.279 -0.064 -3.579", "H 0.693 -1.600 -1.737", "H 2.336 0.105 -2.293", "H 0.588 -1.880 1.422", "H 0.105 -0.674 3.479", "H -1.691 -1.781 2.269"], "the reactants' complex": ["F 2.575 -2.457 -0.260", "Si 1.597 -1.215 0.043", "F 2.532 -0.291 0.956", "O 1.305 -0.575 -1.393", "Si 0.463 0.611 -2.198", "O 0.375 -1.854 0.853", "Si -1.063 -1.532 1.622", "O -1.974 2.353 0.453", "O 0.090 0.978 0.675", "H 0.995 1.955 -1.893", "H -0.986 0.514 -1.933", "H 0.703 0.322 -3.633", "H -0.847 -0.744 2.852", "H -1.588 -2.867 1.999", "H -2.024 -0.884 0.709", "H -2.105 2.546 -0.486", "H -0.797 1.576 0.563", "H 0.749 1.563 1.071"], "saddle 1": ["F 1.150 -0.003 -2.467", "Si 0.459 1.129 -1.570", "F 0.561 2.401 -2.556", "O 1.337 1.559 -0.302", "Si 1.885 1.062 1.186", "O -1.117 0.913 -1.381", "Si -2.247 -0.023 -0.599", "O -0.263 -2.344 1.950", "O 0.380 -1.089 -0.073", "H 2.574 2.253 1.742", "H 2.867 -0.034 1.060", "H 0.766 0.703 2.078", "H -2.057 0.007 0.865", "H -2.278 -1.401 -1.130", "H -3.541 0.631 -0.918", "H -1.230 -2.356 1.994", "H 0.075 -1.647 0.825", "H 0.677 -1.758 -0.704"], "intermediate 1": ["F -0.048 1.533 -0.744", "Si -0.779 -0.059 -0.561", "F -1.468 -1.602 -0.421", "O -1.572 0.459 0.811", "Si -1.560 1.871 1.655", "O 0.757 -0.716 -0.374", "Si 2.251 -0.010 -0.331", "O 0.918 -3.491 -0.059", "O -1.471 0.094 -2.076", "H -2.078 3.004 0.849", "H -2.456 1.678 2.822", "H -0.203 2.205 2.153", "H 3.216 -1.114 -0.102", "H 2.587 0.652 -1.614", "H 2.370 0.961 0.782", "H 0.031 -3.876 -0.116", "H 0.770 -2.526 -0.172", "H -1.266 0.938 -2.503"], "saddle 2": ["F -0.564 2.359 1.005", "Si -1.344 1.593 -0.171", "F -2.357 2.743 -0.677", "O -0.388 1.345 -1.440", "Si 0.905 0.424 -1.931", "O 0.011 -0.444 0.689", "Si 1.031 -0.297 1.923", "O -2.351 0.436 0.350", "O -0.574 -2.874 -0.164", "H 0.531 -0.993 -2.108", "H 1.258 0.978 -3.263", "H 2.072 0.585 -1.041", "H 2.081 0.746 1.705", "H 0.355 0.069 3.209", "H 1.773 -1.569 2.202", "H -1.739 -0.273 0.683", "H -0.326 -1.948 0.140", "H -0.374 -2.879 -1.111"], "the products' complex": ["F 0.229 -0.273 -0.866", "Si -0.371 1.353 -0.952", "F -1.029 2.926 -1.043", "O 0.904 1.907 -0.028", "Si 2.142 1.163 0.757", "O -1.671 -1.462 1.271", "Si -0.679 -2.686 0.784", "O -0.237 1.336 -2.621", "O -1.751 0.792 -0.159", "H 1.648 0.216 1.787", "H 3.040 0.440 -0.176", "H 2.926 2.227 1.432", "H -0.857 -3.023 -0.651", "H -1.078 -3.863 1.597", "H 0.755 -2.410 1.046", "H 0.122 0.505 -2.962", "H -2.408 1.474 0.043", "H -1.685 -0.621 0.739"]}, "run_times": ["search by a learned potential (OrbMol-v2) plus a model of solvation, 2 runs (13 to 18 atoms): 125 to 1,065 s each on 16 vCPUs (AMD EPYC).", "convergence of saddles, with the descents to their ends, by B3LYP-D4 in C-PCM water, in PySCF, 2 runs (18 atoms): 492 to 509 s each on 8 vCPUs (Intel Xeon).", "relaxation of the lowest candidates by B3LYP-D4 in C-PCM water, in PySCF, 3 runs (18 atoms): 223 to 311 s each on 8 vCPUs (AMD EPYC, Intel Xeon).", "vibrations by B3LYP-D4 in C-PCM water, in PySCF, 6 runs (13 to 18 atoms): 110 to 327 s each on 16 vCPUs (AMD EPYC, Intel Xeon).", "relaxation of the lowest candidates by B3LYP-D4 in C-PCM water, in PySCF, 5 runs (3 to 13 atoms): 17 to 294 s each on 4 vCPUs (AMD EPYC).", "search by a learned potential (OrbMol-v2) plus a model of solvation, 4 runs (3 to 10 atoms): 10 to 237 s each on 4 vCPUs (AMD EPYC, Intel Xeon).", "vibrations by B3LYP-D4 in C-PCM water, in PySCF, 4 runs (3 to 10 atoms): 7 to 150 s each on 4 vCPUs (AMD EPYC, Intel Xeon).", "def2-TZVPD single points in PySCF, in four functionals in SMD water, and in ωB97M-V also in C-PCM and a vacuum, 10 runs (3 to 18 atoms): 18 to 449 s each on 4 vCPUs (AMD EPYC, Intel Xeon)."]}